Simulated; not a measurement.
{"formula": "Nb2IrGa3", "space_group": "P6_3/mmc", "property": "orbital make-up of the electronic states", "method": {"name": "r²SCAN, with Löwdin's projections of the states", "program": "our DFT code", "known_error": "In our tests on 61 crystals, our DFT code and VASP agreed within 0.05 eV on a centre and 1 point on a share nine times in ten, but another choice of orbitals often changes a share by 10 to 60% of itself, and typically moves a centre by 0.1 eV, or by 0.3 for an early metal's d and 0.7 for a metal's p."}, "notes": ["Our DFT code projects the states on free atoms' orbitals, made orthogonal by Löwdin's method, and our own script averages over energy, so counts and shares are approximate.", "A shell's centre is the mean energy of the middle 80% of its filled states, over all its element's atoms, and its marks are the means around their 10% and 90% points. Its count includes its share of the bonds, so a formally empty shell has one too.", "Energies are from the Fermi level, and states are counted down to −12 eV, or −17 for Nb 4d, Ga 4s and Ga 4p. A shell may have gaps between its marks, so its centre is a mean and needn't be a level. Weight in a distant band can pull a mark far out, and the centre too.", "Densities of states are of both spins, and are converged to about 5%, except beside narrow peaks and in dips. Those at the Fermi level are averaged over about 0.1 eV, so beside a steep edge they take in its tail.", "The rest of the states lies in shells that aren't named, such as most elements' outer s, or in no orbital, as between the atoms. Most metals' empty p shells aren't projected on, so their neighbours' counts and shares take in part of that weight.", "These states are calculated without spin–orbit coupling, which would split Ir 5d."], "structure": {"cell": {"a": 5.148, "c": 8.013}, "sites": [["Nb", "4f", "1/3", "2/3", 0.0737], ["Ir", "2a", 0, 0, 0], ["Ga", "6h", 0.8282, 0.6564, 0.25]], "relaxed_in": "r²SCAN", "starting_structure": "a calculated one from the Alexandria database"}, "values": {"filled_shells": {"Nb 4d": {"electrons_per_atom": 4.3, "centre_eV": -2.05, "lower_mark_eV": -5.5, "upper_mark_eV": -0.4}, "Ir 5d": {"electrons_per_atom": 8.0, "centre_eV": -3.32, "lower_mark_eV": -5.4, "upper_mark_eV": -1.2}, "Ga 4s": {"electrons_per_atom": 0.9, "centre_eV": -7.84, "lower_mark_eV": -10.8, "upper_mark_eV": -3.3}, "Ga 4p": {"electrons_per_atom": 2.3, "centre_eV": -4.3, "lower_mark_eV": -9.0, "upper_mark_eV": -1.3}}, "states_at_the_fermi_level_per_eV_per_atom": 0.4, "mean_states_per_eV_per_atom_in_ranges_from_the_fermi_level": {"−1.5 to 0 eV": 0.68, "−0.3 to 0 eV": 0.53, "0 to 0.3 eV": 0.43, "0 to 1.5 eV": 0.37}, "shares_at_the_fermi_level_percent": {"Nb 4d": 60, "Ir 5d": 23, "Ga 4p": 13, "Ga 4s": 1, "the rest": 3}, "states_at_the_fermi_level_per_eV_per_atom_of_its_element": {"Nb 4d": 0.72, "Ir 5d": 0.55, "Ga 4s": 0.008, "Ga 4p": 0.1}}, "ground_state": {"method": "r²SCAN", "program": "our DFT code", "energy_above_hull_meV_per_atom": 0, "magnetic_order": "none"}, "notes_on_the_results": {"notes": ["Within 1.5 eV of the Fermi level the density of states, per eV and atom and averaged over about 0.1 eV, is highest (0.99) at −1.00 eV. It stays above half of that from −2.33 to −0.12 eV, which reaches beyond those 1.5 eV. Within 1.5 eV of the Fermi level it is lowest (0.23) at +0.95 eV."]}, "run_times": {"this_property": ["Our DFT code, r²SCAN single point with density of states (12 atoms, 320 k-points, 1,800-point k-mesh for the density of states): 15 s on 16 vCPUs (AMD EPYC)."]}}